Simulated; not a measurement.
{"formula": "Y5IrSe4", "space_group": "I4/mmm", "property": "Bader charges", "method": {"name": "r²SCAN, with Bader's analysis of the density", "program": "our DFT code", "known_error": "In our tests on over 100 crystals, our DFT code's and VASP's mean charges of an element differed by 0.01 e in the median, and by about 0.3 e at most, in perchlorates, where our DFT code's match a calculation with all the electrons."}, "notes": ["Sites are numbered by element in the order of the structure's list, and are given only where an element's atoms differ by 0.05 e or more.", "A Bader charge is not an oxidation state: in a salt it's usually smaller, and in an alloy it also counts how the atoms share the space.", "Our own script averages the atoms' charges, and gives any maximum of the density on a bond between two like atoms of a non-metal or metalloid to those atoms.", "Electrons between the atoms, as in an electride, count as an atom's unless the density has a maximum there.", "The values leave out spin–orbit coupling."], "values": {"mean_charges_e": {"Y": 1.72, "Ir": -2.3, "Se": -1.57}, "charges_of_unlike_sites_e": {"Y1": 1.74, "Y2": 1.67, "Y3": 1.75, "Se1": -1.5, "Se2": -1.65}, "mean_basin_volumes_Å3": {"Y": 15.9, "Ir": 34.7, "Se": 31.6}}, "structure": {"cell": {"a": 4.06, "c": 29.19}, "sites": [["Y", "2a", 0, 0, 0], ["Y", "4e", 0, 0, 0.2063], ["Y", "4e", 0, 0, 0.4089], ["Ir", "2b", 0, 0, 0.5], ["Se", "4e", 0, 0, 0.105], ["Se", "4e", 0, 0, 0.3057]], "relaxed_in": "r²SCAN", "starting_structure": "a calculated one from the Alexandria database"}, "ground_state": {"method": "r²SCAN", "program": "our DFT code", "energy_above_hull_meV_per_atom": 67, "magnetic_order": "none"}, "run_times": {"this_property": ["Our DFT code, r²SCAN single point with Bader charges (10 atoms, 400 k-points): 22 s on 4 vCPUs (AMD EPYC)."]}}